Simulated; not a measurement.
{"formula": "Y8Te3Se3S", "space_group": "R-3m", "property": "relaxed structure and formation energy", "method": {"name": "r²SCAN+rVV10", "program": "dft"}, "notes": ["A learned potential took the relaxation's first steps, and DFT finished it. No distortion of lower symmetry was looked for, except any that an order of spins or orbitals brings, so the crystal may be unstable against one.", "The values with spin–orbit coupling rest on a further run, with no atom moved. All the others leave it out.", "The hull is built from a list of measured and predicted phases of these elements, in the same method. Most of those were relaxed by a learned potential and then loosely by DFT, which in a few left the potential's cell as it was.", "In our tests the cohesive energies of 22 transition metals missed by 0.4 eV per atom on average, and a compound carries its elements' errors in proportion.", "The states at the Fermi level are averaged over about 0.1 eV.", "A label such as Y1 counts that element's sites, in the structure's order.", "Our list of phases has no other structure of this formula, so none was compared."], "structure": {"cell": {"a": 8.243, "c": 20.659}, "sites": [["Y", "6c", 0, 0, 0.2621], ["Y", "18h", 0.1606, 0.8394, 0.0714], ["Te", "9d", 0.5, 0, 0.5], ["Se", "9e", 0.5, 0, 0], ["S", "3a", 0, 0, 0]], "relaxed_in": "r²SCAN+rVV10", "before_relaxation": {"source": "a calculated one from the Alexandria database", "space_group": "R-3m", "cell": {"a": 8.302, "c": 20.798}, "sites": [["Y", "6c", 0, 0, 0.2623], ["Y", "18h", 0.1596, 0.8404, 0.0711], ["Te", "9d", 0.5, 0, 0.5], ["Se", "9e", 0.5, 0, 0], ["S", "3a", 0, 0, 0]]}}, "values": {"formation_energy_eV_per_atom": -1.703, "energy_above_hull_meV_per_atom": 86, "cohesive_energy_eV_per_atom": 5.27, "band_gap_eV": 0.0, "states_at_fermi_level_per_eV_per_atom": 0.33, "unenhanced_sommerfeld_coefficient_mJ_per_K2_per_mol_of_atoms": 0.78, "density_g_per_cm3": 5.59, "volume_Å3_per_atom": 27.01, "magnetic_order": "none", "formation_energy_with_spin_orbit_eV_per_atom": -1.699, "band_gap_with_spin_orbit_eV": 0.0, "states_at_fermi_level_with_spin_orbit_per_eV_per_atom": 0.33, "dimensions_of_bonding": 3, "is_polar": false, "nearest_neighbours_Å": {"Y–S": 2.73, "Y–Se": 2.8, "Y–Te": 3.06}, "neighbours": {"Y1": "3 Se at 2.80 Å and 3 Te at 3.09 Å [YSe₃Te₃ octahedron, angles 84 to 95°]", "Y2": "1 S at 2.73 Å, 2 Se at 2.84 Å and 2 Te at 3.06 Å [YSSe₂Te₂ square pyramid]", "Te": "6 Y (4 at 3.06 and 2 at 3.09 Å)", "Se": "6 Y (2 at 2.80 and 4 at 2.84 Å)", "S": "6 Y at 2.73 Å"}, "shortest_distances_of_other_pairs_Å": {"Y–Y": 3.74}, "lowest_mixture_of_other_formulas": [{"formula": "Y2TeSe", "space_group": "P6_3/mmc", "share_of_atoms": 0.8, "formation_energy_eV_per_atom": -1.85, "structure_is_by_analogy": true}, {"formula": "Y6S5", "space_group": "C2/m", "share_of_atoms": 0.147, "formation_energy_eV_per_atom": -2.107, "structure_is_from": "Alexandria"}, {"formula": "Y", "share_of_atoms": 0.053}], "energy_above_that_mixture_meV_per_atom": 86}, "notes_on_the_results": {"notes": ["Through its 3 Te and 3 Se, Y1 shares edges with 12 Y, and corners with 6 Y (Y–Se/Te–Y 180°). Through its 2 Te, 2 Se and 1 S, Y2 shares edges with 8 Y, and corners with 9 Y (Y–Se/Te/S–Y 98 to 180°).", "The formation energy is relative to hcp Y (ferromagnetic in r²SCAN+rVV10, unlike the real metal; the moments lower that metal by about 40 meV per Y atom), trigonal Te, trigonal Se and orthorhombic S₈.", "No lower state came from starting with parallel spins."], "on_the_method": {"known_error": "On compounds with a large volume per atom in our tests, it missed measured formation enthalpies by 0.06 eV per atom and volumes by 1.7% on average. Its competing phases and elements may have used any of our builds. Put on one zero, their energies agreed within 0.13 meV per atom in nine of ten, but about one magnetic run in fifty ended in another state."}}, "run_times": {"relaxation_and_ground_state": ["The learned potential PET-MAD, first guess at the structure, which DFT may not use (15 atoms): 12 s on 4 vCPUs (Intel Xeon).", "r²SCAN+rVV10 single point, 2 runs (15 atoms): 18 s (108 k-points, light settings) and 34 s (3×3×3 k-mesh, spin-polarised) on 4 vCPUs (Intel Xeon).", "r²SCAN+rVV10 single point, 3 runs (15 atoms): from 11 s to 15 s (both of those: 108 k-points, spin-polarised, light settings) on 16 vCPUs (Intel Xeon), summing to 41 s.", "r²SCAN+rVV10 relaxation (15 atoms, 98 k-points, 7 steps): 20 s on 16 vCPUs (Intel Xeon).", "r²SCAN+rVV10 single point with band energies (15 atoms, 5×5×5 k-mesh, bands at 65 k-points): 33 s on 16 vCPUs (Intel Xeon).", "r²SCAN+rVV10 single point with density of states (15 atoms, 4×4×4 k-mesh, 8×8×8 k-mesh for the density of states): 11 s on 16 vCPUs (Intel Xeon).", "r²SCAN+rVV10+SOC single point with density of states (15 atoms, 4×4×4 k-mesh, 8×8×8 k-mesh for the density of states): 84 s on 16 vCPUs (Intel Xeon).", "Together these used 55 vCPU-minutes."]}}